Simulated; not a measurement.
{"fragment": "Ni(PF3)", "formula": "NiPF3", "covered_by": "Si*, 16 in the cell, or 15.3 a nm²", "face": "δ-Ni₂Si(100)", "about": "Part of a network of reactions for the thermal atomic layer deposition of Ni2Si on itself. The slab was cut from the crystal at rev-vdW-DF2's lattice (a = 5.016, b = 3.715, c = 7.040 Å), and is 6.9 Å thick, with its lowest 44% of atoms held and Ni outermost. In rev-vdW-DF2 it had the lowest surface energy, by only 1 to 3%, of 57 endings of 9 low-index faces that aren't polar, each in its smallest cell, at chemical potentials midway between those of the film's equilibria with its two neighbouring solids. In rev-vdW-DF2's tests of this slab with Cl, CO and an adatom, a finer k-mesh than the energies' moved an energy of adsorption by up to 0.007 eV (0.5%), a wider cell (where the site was the same) by 0.009 eV (0.7%), and more held layers by 0.07 eV (5.0%), where the percentages are of those energies' mean size. The film is taken to be this form of the crystal, though it may grow in another, or be amorphous.", "method": "Plane-wave PAW DFT in our DFT code. rev-vdW-DF2 made the structures and vibrations, from starts that learned potentials proposed, and r²SCAN+rVV10, optB88-vdW and RPBE are single points on those structures. optB88-vdW is close kin to rev-vdW-DF2, so their agreement shows little. RPBE has no dispersion, so it binds large fragments too weakly, to the slab and to each other. A star marks what is adsorbed. Energies are electronic, with no zero-point energy unless they say so. PET-MAD ran with D3 dispersion. The slab is Ni48Si24, with its lowest 32 atoms held, in a cell of 1.05 nm² by 25 Å, with a dipole correction. Its k-mesh is 2×2 shifted for structures and 3×3 for energies, which are extrapolated from a Gaussian smearing of 0.2 eV. Each energy had a search for lower electronic states. rev-vdW-DF2's also tested for a magnet, and the other methods have spin only where it found one. In a bond or a structure the slab's atoms are marked (s) and the layer's (l), and z is from the slab's highest atom under the layer alone. Atoms count as bonded within 1.22 times the sum of their covalent radii plus 0.1 Å, and hollows of different stacking aren't told apart. Wavenumbers are with the slab held still, so by the reduced mass the stretch of a bond to one of its atoms is too low, by up to about half where that atom is much the lighter. The layer is held still too, so the stretch of a heavy atom's bond to one of its light atoms can be several times too low. The layer serves as the surface. Its atoms stay near their places in the lowest arrangement found in which all touch the slab, and none of the slab's moves by over about 1.8 Å. Each energy is taken against that layer alone. Whatever the equation names is added to the whole layer. Whether such a layer would form, or last at a process's temperature, isn't tested here.", "the_layer_alone_in_rev-vdW-DF2": {"copies_by_their_bonds": {"Si to 3 Ni and 2 Si": 5, "Si to 1 Ni": 4, "Si to 2 Ni": 3, "Si to 2 Ni and 1 Si": 2, "Si to 3 Ni and 3 Si": 1, "Si to 3 Ni": 1}, "contacts_of_bonding_length_between_copies": {"Si–Si": 23}}, "known_errors": ["Against 9 binding energies of H, O and small molecules on Ru, Rh and Ir, derived from measurements, the mean absolute error was 0.33 eV (29% of the mean size) in rev-vdW-DF2, 0.49 (43%) in r²SCAN+rVV10, 0.33 (29%) in optB88-vdW and 0.29 (25%) in RPBE. In rev-vdW-DF2, all of them were too strong. RPBE's error is mostly that of NH₃ and two alkanes, which it binds too weakly or not at all. In rev-vdW-DF2, 7 differences between them of over 0.2 eV (0.61 on average) were 25% off, and 100% had the right sign. So rev-vdW-DF2 missed our pass mark (0.2 eV and 25%, with differences under 50% off and 85% right in sign). Trends between faces are barely tested. No measured case had a halogen, a precursor or a large ligand, or was on Mo or a compound.", "In all 26 whole reactions that were checked against tabulated enthalpies (of metal halides, carbonyls and RuO₄), all four methods put the way from the gaseous precursor to the film too far uphill, by a mean 1.6 to 1.9 eV a molecule (47% to 57% of the mean size). Their spread doesn't show this error, and how it's shared among the steps is unknown.", "That check is of clean faces. Among spectators only two values were checked, water's binding among O on Ru and CO's barrier to burning among O on Rh (with 0.44 of a layer, against the measured 0.5), and the mean absolute error was 0.18 eV (20% of the mean size) in rev-vdW-DF2, 0.33 (37%) in r²SCAN+rVV10, 0.18 (21%) in optB88-vdW and 0.27 (30%) in RPBE. These are too few for a pass.", "A lower arrangement may exist. A fragment that is no step's reactant has seldom had such a start.", "Of 161 random states and tops on covered faces, a search twice as long from another seed found one lower by over 0.1 eV for 29 (18%), by 1.12 eV at most, and only a higher one for 25. It found one for 1 of the 2 that had none.", "In 14 random cases with no spin in the narrower cells, VASP's r²SCAN+rVV10 gave the saddles' heights over their two ends within 0.008 eV of this program's on average (1.0% of their mean size), and 0.04 eV at worst."], "search": "The learned potential PET-MAD relaxed 112 starts, and then 96 changes to the lowest. Another learned potential relaxed the lowest again, with more starts. DFT relaxed 5 of the proposed structures.", "reaction": "Ni(solid) + 3 HF(g) + PH3(g) → Ni(PF3)* + 3 H2(g)", "its_energy_eV": {"covered": {"rev-vdW-DF2": -2.98, "r²SCAN+rVV10": -3.21, "optB88-vdW": -3.13, "RPBE": -2.22, "range": "0.99 eV, 34% of their mean size (0.23 eV without RPBE)", "signs": "agree"}, "clean": {"rev-vdW-DF2": -2.98, "r²SCAN+rVV10": -3.18, "optB88-vdW": -3.15, "RPBE": -2.25}}, "rise_from_the_clean_face_eV": {"rev-vdW-DF2": 0.0, "r²SCAN+rVV10": -0.03, "optB88-vdW": 0.01, "RPBE": 0.03, "range": "0.06 eV, of values near zero (0.04 eV without RPBE)", "signs": "too near zero to tell"}, "in_rev-vdW-DF2": {"bonded": "Ni to 4 Si", "bonded_on_the_clean_face": "Ni to 4 Ni and 3 Si", "bonds_to_the_slab_Å": {"Ni1–Si(l)": [2.17, 2.29, 2.32, 2.33]}, "own_bonds_Å": {"Ni1–P3": 2.08, "F2–P3": 1.58, "P3–F4": 1.58, "P3–F5": 1.58}, "bader_charge_e": -0.51, "bader_charges_e": {"Ni1": -0.47, "F2": -0.8, "P3": 2.35, "F4": -0.79, "F5": -0.8}, "work_function_eV": {"the_layer_alone": 4.84, "with_it": 5.01}, "wavenumbers_cm-1": "21 30 36 130 143 156 214 229 329 347 350 489 813 819 828", "structure_Å": "Ni1 0.00 0.00 2.71; F2 -2.08 -0.38 5.08; P3 -0.58 -0.59 4.63; F4 0.12 0.06 5.89; F5 -0.43 -2.10 5.06; Si(l) 0.68 0.72 0.78; Si(l) -0.38 2.28 2.48; Si(l) -1.32 -1.38 1.46; Si(l) 2.30 -0.26 2.48"}, "run_times": ["a search for a fragment's layers with the learned potential PET-MAD (97 atoms): 3,870 s on 16 vCPUs (AMD EPYC).", "anneals by molecular dynamics, and relaxations with a learned potential, and not DFT (88 atoms): 92 s on one shared H100.", "relaxations with a learned potential, and not DFT, 2 runs (88 to 93 atoms): 1 to 36 s each on one shared H100.", "rev-vdW-DF2 relaxation of a slab in our DFT code, 10 runs (88 to 93 atoms): 44 to 535 s each on 16 vCPUs (AMD EPYC, Intel Xeon).", "rev-vdW-DF2 single point on a slab in our DFT code, with a search for lower electronic states, 4 runs (88 to 93 atoms): 24 to 1,283 s each on 16 vCPUs (AMD EPYC, Intel Xeon).", "a search for a fragment's poses with the learned potential PET-MAD (93 atoms): 1,087 s on 16 vCPUs (AMD EPYC).", "r²SCAN+rVV10 single point on a slab in our DFT code, with a search for lower electronic states, 2 runs (88 to 93 atoms): 180 to 269 s each on 16 vCPUs (AMD EPYC).", "optB88-vdW single point on a slab in our DFT code, with a search for lower electronic states, 2 runs (88 to 93 atoms): 46 to 159 s each on 16 vCPUs (AMD EPYC, Intel Xeon).", "RPBE single point on a slab in our DFT code, with a search for lower electronic states, 2 runs (88 to 93 atoms): 42 to 104 s each on 16 vCPUs (AMD EPYC, Intel Xeon).", "rev-vdW-DF2 force constants of an adsorbate by finite differences in our DFT code (93 atoms): 616 s on 16 vCPUs (AMD EPYC)."]}